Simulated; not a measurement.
{"formula": "Ta2V0.75Fe0.25O6", "space_group": "P4_2/mnm", "property": "random alloy", "of": {"alloy": "Ta2V1-xFexO6", "x": 0.25}, "method": {"name": "r²SCAN+U (U = 1 eV on V and 2.5 eV on Fe) on a special quasirandom cell of 108 atoms, at 0 K and without the entropy of mixing; the gap is HSE06's without spin–orbit coupling, from that cell's highest filled level to its lowest empty one", "program": "The DFT code, and icet 4.0 for the arrangement", "known_error": "In our tests on 44 magnetic insulators of 3d metals, HSE06 missed the measured gap, mostly an edge of absorption, by 0.7 eV on average, and was usually too wide."}, "notes": ["The gap is that of one small arrangement, whose outermost levels may lie on a few atoms, so it can differ in a larger cell.", "In our tests two codes' mixing energies differed by up to 1.3 meV per atom, which here would be 0.06 eV in the interaction parameter.", "r²SCAN+U can choose the wrong magnetic order for an end member, or give one to a crystal that really has none.", "The cell holds only 3 Fe atoms, so it is a rough stand-in for a random alloy.", "The distances are means over each shared site's 6 nearest atoms.", "The formation energy is relative to bcc Ta, V's fitted energy, Fe's fitted energy and O₂'s fitted energy.", "Our list of phases has no other structure of this formula, so none was compared."], "structure": {"cell": {"a": 4.776, "c": 9.16}, "sites": [["Ta", "4e", 0, 0, 0.3306], [{"V": 0.75, "Fe": 0.25}, "2a", 0, 0, 0], ["O", "4f", 0.3125, 0.3125, 0], ["O", "8j", 0.2947, 0.2947, 0.3225]], "relaxed_in": "r²SCAN+U", "starting_structure": "one between the relaxed Ta2VO6 and FeTa2O6, both begun in the structure of Ta2VO6, which is a measured one from the Crystallography Open Database"}, "values": {"band_gap_eV": 1.58, "mixing_energy_meV_per_atom": 0.0, "interaction_parameter_eV_per_shared_site": 0.0, "formation_energy_eV_per_atom": -2.991, "net_spin_moment_μB_per_atom": null, "mean_sizes_of_spin_moments_in_atomic_spheres_μB": {"V": 2.15, "Fe": 3.48}, "density_g_per_cm3": 8.11, "volume_Å3_per_atom": 11.61, "volume_above_vegards_law_percent": 0.0, "mean_nearest_neighbour_distances_Å": {"V–O": 2.12, "Fe–O": 2.14}}, "ground_state": {"method": "r²SCAN+U", "program": "dft", "energy_above_hull_meV_per_atom": 0}, "notes_on_the_results": {"notes": ["The cell's spins were started in the antiferromagnetic order that was found for Ta2VO6, with its ions' orbitals filled as in the end members. No other start was tried, so a lower state may exist, and a real alloy's spins may be disordered. The mixing energy is taken from each end member's own lowest state, which for FeTa2O6 is antiferromagnetic.", "The cell's net moment of 0.01 μB per atom doesn't count as a value, since it depends on how this one arrangement shares the atoms between the two directions of spin.", "The structure is the supercell's average, in Ta2VO6's symmetry, and the atoms lie up to 0.04 Å from its sites. A learned potential took the relaxation's first steps, and DFT finished it."]}, "run_times": {"this_property": ["r²SCAN+U single point, 18 runs: from 7 s (18 atoms, 75 k-points, light settings) to 42 s (36 atoms, 32 k-points, spin-polarised, light settings) on 4 vCPUs (AMD EPYC), summing to 4.8 min.", "r²SCAN+U single point, 11 runs (spin-polarised): from 8 s (18 atoms, 256 k-points) to 8.6 min (108 atoms, 45 k-points) on 16 vCPUs (AMD EPYC), summing to 12 min.", "r²SCAN+U relaxation, 3 runs (spin-polarised): from 10 s (18 atoms, 75 k-points, 5 steps) to 6.5 min (108 atoms, 18 k-points, 5 steps) on 16 vCPUs (AMD EPYC), summing to 6.9 min.", "r²SCAN+U single point with band energies, 8 runs (spin-polarised): from 20 s (36 atoms, 32 k-points, bands at 14 k-points) to 51 min (108 atoms, 45 k-points, bands at 85 k-points) on 16 vCPUs, summing to 81 min.", "r²SCAN+U+SOC single point with band energies (36 atoms, 32 k-points, bands at 14 k-points): 4.9 min on 16 vCPUs (AMD EPYC).", "The learned potential PET-OMat, first guess at the structure, which DFT may not use (18 atoms): 9 s on 4 vCPUs (AMD EPYC).", "r²SCAN+U search for the lowest filling of the orbitals, 2 runs (spin-polarised, light settings): 21 s (36 atoms, 12 k-points) and 35 s (18 atoms, 18 k-points) on 4 vCPUs (AMD EPYC).", "The learned potential PET-OMat, relaxations of the shaken end members, with the choice of their supercell (108 atoms): 51 s on 4 vCPUs (AMD EPYC).", "icet and the learned potential PET-OMat, search for a special quasirandom structure, and its relaxation to start DFT from (108 atoms): 40 s on 4 vCPUs (AMD EPYC).", "HSE06 single point with band energies (108 atoms, 8 k-points, bands at 2 k-points, spin-polarised): 13 min on 32 vCPUs (AMD EPYC).", "Together these used 36 vCPU-hours.", "Of these, the runs added for a random alloy's supercell (methods run: r²SCAN+U, a learned potential, HSE06) used 34 vCPU-hours.", "A calculation may also rest on runs that weren't added for it.", "Its runs, timed or not, include those on its pure end members."]}}